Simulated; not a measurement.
{"formula": "Ta3N5", "space_group": "Cmcm", "property": "band gap under pressure", "method": {"name": "r²SCAN, from cells of slightly less and more volume with the shape and atoms relaxed, at 0 K", "program": "dft", "known_error": "In our tests of r²SCAN on nine mostly stiff crystals without moments, the gap's dE/d ln V was on average 1.0 eV from the measured one and its dE/dP 7 meV per GPa, though a soft crystal's error per GPa can be many times that."}, "notes": ["The slopes leave out spin–orbit coupling, which can change them.", "The remaining notes are on the crystal's structure and ground state.", "The gap in r²SCAN is typically 20 to 30% too narrow, by our tests."], "caution": "Some of these results are doubtful; see the notes after them.", "structure": {"cell": {"a": 3.873, "b": 10.261, "c": 10.296}, "sites": [["Ta", "4c", 0, 0.1968, 0.25], ["Ta", "8f", 0, 0.1333, 0.56], ["N", "4c", 0, 0.763, 0.25], ["N", "8f", 0, 0.047, 0.1188], ["N", "8f", 0, 0.3079, 0.0741]], "relaxed_in": "r²SCAN", "starting_structure": "a measured one from the Crystallography Open Database"}, "values": {"gap_slope_with_pressure_meV_per_GPa": -0.3, "gap_slope_with_log_volume_eV": 0.07, "least_direct_gap_slope_with_log_volume_eV": -0.63, "hydrostatic_bulk_modulus_GPa": 259}, "ground_state": {"method": "r²SCAN", "program": "dft", "energy_above_hull_meV_per_atom": 0, "band_gap_eV": 1.6, "band_gap_with_spin_orbit_eV": 1.61, "magnetic_order": "none"}, "notes_on_the_results": {"notes": ["With 2% less and more volume (steps of 0.02 in ln V), and the shape and atoms relaxed, the pressure changes by +5.40 and −4.96 GPa, which is a bulk modulus of 259 GPa. Each 1% of volume changes a by 0.27%, b by 0.33% and c by 0.39%.", "The r²SCAN gap changes by −2 meV when squeezed and by +1 meV when stretched, so dE/d ln V is 0.07 eV and dE/dP is −0.3 meV per GPa.", "The least direct gap changes by +12 meV when squeezed and by −14 meV when stretched, so its dE/d ln V is −0.63 eV and its dE/dP is 2.4 meV per GPa.", "A slope of under 1 eV in the volume is within the method's error, so even its sign is unsure."]}, "run_times": {"this_property": ["r²SCAN relaxation in a fixed cell, 6 runs (16 atoms, 180 k-points): from 15 s (3 steps) to 35 s (6 steps) on 16 vCPUs, summing to 2.6 min.", "r²SCAN single point with band energies, 3 runs (16 atoms, 48 k-points, bands at 32 k-points): 12 to 13 s each on 4 vCPUs (AMD EPYC), summing to 38 s.", "Together these used 44 vCPU-minutes."]}}